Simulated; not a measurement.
{"formula": "Bi3SbO7", "space_group": "P-1", "property": "point defect", "of": {"defect": "Sb on Bi's site", "site": ["Bi", "2i", 0.2647, 0.4962, 0.8777]}, "method": {"name": "HSE06 supercell at one k-point, with the atoms held where r²SCAN left them after a search in PBEsol, and corrected for its size", "program": "VASP 6.6.1, with our DFT code for the band gap and the permittivities, and pydefect 0.10.1 for the correction"}, "notes": ["An electron that might trap itself beside it wasn't sought. Only the nearest neighbours are listed, so longer bonds may be left out.", "In such a compound of Bi, HSE06's gap may be too wide as well as too narrow, and the levels' depths err with it.", "The remaining notes are on the crystal's structure and ground state.", "With spin–orbit coupling a gap in r²SCAN is usually too narrow, so it needn't be nearer the real one than the gap without."], "caution": "Some of these results are doubtful; see the notes after them.", "values": {"host_band_gap_eV": 3.53, "stable_charges": [2, 0], "further_charges_may_be_stable": true, "transition_levels": [{"charges": "+2/0", "above_valence_band_eV": 1.16, "below_conduction_band_eV": 2.37}]}, "structure": {"cell": {"a": 6.643, "b": 7.032, "c": 7.62, "alpha": 73.5, "beta": 89.24, "gamma": 75.84}, "sites": [["Bi", "2i", 0.2611, 0.543, 0.3678], ["Bi", "2i", 0.2647, 0.4962, 0.8777], ["Bi", "2i", 0.4883, 0.009, 0.2557], ["Sb", "1a", 0, 0, 0], ["Sb", "1b", 0, 0, 0.5], ["O", "2i", 0.0942, 0.9279, 0.2687], ["O", "2i", 0.1118, 0.7026, 0.6189], ["O", "2i", 0.1141, 0.7017, 0.0355], ["O", "2i", 0.2738, 0.0576, 0.524], ["O", "2i", 0.2741, 0.0499, 0.9424], ["O", "2i", 0.4703, 0.3775, 0.1839], ["O", "2i", 0.4722, 0.3381, 0.6371]], "relaxed_in": "r²SCAN", "starting_structure": "a measured one from the Crystallography Open Database"}, "ground_state": {"method": "r²SCAN", "program": "our DFT code", "energy_above_hull_meV_per_atom": 0, "magnetic_order": "none"}, "notes_on_the_results": {"notes": ["Charges from +2 to −2 were calculated, in a supercell of 66 atoms whose images lie 10.0 Å apart. There, at one mean-value k-point, away from Γ, VASP relaxed 18 defect structures with PBEsol, and then, with r²SCAN, the best at each charge that the defect held. A relaxation stops, often at its first step in the second functional, once it is predicted to gain under 4 meV more in the first or 8 meV in the second, and that gain is counted. One that runs out of steps may have up to 50 meV left. The size correction (after Kumagai and Oba) uses a static permittivity of 18 to 54 by axis. Of three sites it is on the one that is lowest at a charge of 0, by 0.26 and 0.31 eV in PBEsol. Its other charges were started only there, and on another site its levels may differ.", "VASP then ran HSE06 on four of the defect's structures and on the perfect cell, with the atoms held. Those are the states that were stable in r²SCAN or might become so, and the hybrid hasn't tested any other charge. The valence-band top is the perfect cell's highest level, moved by r²SCAN's step from its k-point to the true top, and the gap of 3.5 eV is HSE06's by our DFT code. These values leave out spin–orbit coupling, which narrows the ground state's gap by 0.25 eV.", "As the Fermi level rises through the gap, the defect's charge seems to go from +2 to 0. (+2/0) lies 1.16 eV above the valence-band top and 2.37 eV below the conduction-band bottom. It takes more than one electron at once (negative U), and there the charge +1 lies 0.36 eV higher. No negative state was found to be stable in the gap.", "Counting from the valence-band top, the study from r²SCAN's energies, in the same gap, has (+2/0) at 1.18 eV.", "At a charge of 0, it has 5 O at 2.00 to 2.70 Å, where Bi had 5 O at 2.15 to 2.61 Å. At a charge of +2, it has 5 O at 1.96 to 2.03 Å, where Bi had 5 O at 2.15 to 2.61 Å, and lies 0.4 Å off the site, and 4 O atoms have moved 0.6 to 0.7 Å towards the defect's site.", "The study in r²SCAN has these doubts, which the hybrid hasn't tested. A separate search, for the crystal's doping limits, found this defect lower, with a formation energy at the valence-band top of −3.00 eV at a charge of +2, though perhaps on another site. So a stable charge or a level may be missing or wrong here.", "The remaining notes are on the crystal's structure and ground state.", "Without spin–orbit coupling, a wide gap in r²SCAN of an oxide of Bi is typically within about 10% of the measured edge of absorption."], "on_the_method": {"known_error": "This sort of defect wasn't checked systematically, but donors' levels deeper than 0.1 eV were 0.3 eV from measured ones on average, and anion vacancies' 0.5 eV."}}, "run_times": {"this_property": ["Our DFT code, r²SCAN single point (22 atoms, 36 k-points): 13 s on 4 vCPUs (Intel Xeon 6975P-C).", "Our DFT code, HSE06 single point with band energies (22 atoms, 36 k-points, bands at 3 k-points): 4.4 min on 16 vCPUs (AMD EPYC).", "Our DFT code, r²SCAN single point with band energies (22 atoms, 60 k-points, bands at 4 k-points): 10 s on 16 vCPUs (AMD EPYC).", "Our DFT code, r²SCAN DFPT Γ-point phonons, permittivity and Born charges with their ground state (22 atoms, 48 k-points, further k-points of its own for the field's response): 2.1 min on 16 vCPUs (AMD EPYC).", "pydefect, finite-size charge corrections, 24 runs: 2 to 3 s each on 4 vCPUs (AMD EPYC), summing to 62 s.", "Its runs, timed or not, include those on the perfect crystal, and the semilocal search for the defect's structures."]}}